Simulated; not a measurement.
{"formula": "Nb4FeSi", "space_group": "I422", "property": "orbital make-up of the electronic states", "method": {"name": "r²SCAN, with Löwdin's projections of the states", "program": "our DFT code", "known_error": "In our tests on 61 crystals, our DFT code and VASP agreed within 0.05 eV on a centre and 1 point on a share nine times in ten, but another choice of orbitals often changes a share by 10 to 60% of itself, and typically moves a centre by 0.1 eV, or by 0.3 for an early metal's d and 0.7 for a metal's p."}, "notes": ["Our DFT code projects the states on free atoms' orbitals, made orthogonal by Löwdin's method, and our own script averages over energy, so counts and shares are approximate.", "A shell's centre is the mean energy of the middle 80% of its filled states, over all its element's atoms, and its marks are the means around their 10% and 90% points. Its count includes its share of the bonds, so a formally empty shell has one too.", "Energies are from the Fermi level, and states are counted down to −12 eV, or −17 for Nb 4d and Si 3p. A shell may have gaps between its marks, so its centre is a mean and needn't be a level. Weight in a distant band can pull a mark far out, and the centre too.", "Densities of states are of both spins, and are converged to about 5%, except beside narrow peaks and in dips. Those at the Fermi level are averaged over about 0.1 eV, so beside a steep edge they take in its tail.", "The rest of the states lies in shells that aren't named, such as most elements' outer s, or in no orbital, as between the atoms. Most metals' empty p shells aren't projected on, so their neighbours' counts and shares take in part of that weight.", "The remaining notes are on the crystal's structure and ground state.", "r²SCAN puts the magnetic metals Cr, Fe and Co too low in energy beside many of their compounds, so one that has been made can seem unstable, most of all where that element is among its competing phases.", "r²SCAN can give a metal moments that are too large, or that the real one lacks, and can choose the wrong order."], "structure": {"cell": {"a": 6.18, "c": 5.079}, "sites": [["Nb", "8j", 0.3386, 0.8386, 0.25], ["Fe", "2a", 0, 0, 0], ["Si", "2b", 0, 0, 0.5]], "relaxed_in": "r²SCAN", "starting_structure": "a calculated one from the Alexandria database"}, "values": {"filled_shells": {"Nb 4d": {"electrons_per_atom": 4.3, "centre_eV": -2.01, "lower_mark_eV": -4.3, "upper_mark_eV": -0.5}, "Fe 3d": {"electrons_per_atom": 6.7, "centre_eV": -2.4, "lower_mark_eV": -3.9, "upper_mark_eV": -0.7}, "Si 3p": {"electrons_per_atom": 2.9, "centre_eV": -3.57, "lower_mark_eV": -5.3, "upper_mark_eV": -1.5}}, "states_at_the_fermi_level_per_eV_per_atom": 0.77, "mean_states_per_eV_per_atom_in_ranges_from_the_fermi_level": {"−1.5 to 0 eV": 1.06, "−0.3 to 0 eV": 0.78, "0 to 0.3 eV": 0.71, "0 to 1.5 eV": 0.75}, "shares_at_the_fermi_level_percent": {"Nb 4d": 71, "Fe 3d": 12, "Si 3p": 3, "the rest": 15}, "states_at_the_fermi_level_per_eV_per_atom_of_its_element": {"Nb 4d": 0.82, "Fe 3d": 0.55, "Si 3p": 0.12}}, "ground_state": {"method": "r²SCAN", "program": "our DFT code", "energy_above_hull_meV_per_atom": 18, "magnetic_order": "antiferromagnetic"}, "notes_on_the_results": {"notes": ["Within 1.5 eV of the Fermi level the density of states, per eV and atom and averaged over about 0.1 eV, is highest (1.33) at −1.40 eV. Within 1.5 eV of the Fermi level it is lowest (0.64) at +0.25 eV."]}, "run_times": {"this_property": ["Our DFT code, r²SCAN single point with density of states (24 atoms, 6×6×6 k-mesh, 11×11×11 k-mesh for the density of states, spin-polarised): 2.9 min on 16 vCPUs (AMD EPYC)."]}}